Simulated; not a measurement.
{"formula": "Sb3O(PO4)3", "space_group": "P2_1/m", "property": "refractive index and optical absorption", "method": {"name": "r²SCAN by independent particles, moved to HSE06's gap, without excitons, local fields, phonons or spin–orbit coupling", "program": "dft", "known_error": "In our tests on 54 crystals with direct gaps over 1.2 eV, it missed the refractive index measured below the gap by 3% on average, while Abbe numbers were about a quarter too high, and absorption near the edge was often only half the measured."}, "notes": ["If p, d or f levels of Sb form a band edge, spin–orbit coupling mixes them, which can brighten a weak or forbidden transition, though not one that parity forbids, and can shrink the spread between polarisations.", "The onsets share the error of HSE06's gap. In our tests on 31 oxides and halides of Zn, Cd, Ga, In, Ge, Sn or Sb, HSE06's gap was nearly always narrower than the measured one, by 0.55 eV on average.", "Coordinates of k are in the reciprocal axes of the conventional cell.", "The remaining notes are on the crystal's structure and ground state.", "The gap in r²SCAN is typically 20 to 30% too narrow, by our tests."], "values": {"refractive_index_at_long_wavelengths": 1.8, "electronic_permittivity": 3.25, "refractive_index_at_589_nm": 1.89, "refractive_index_at_589_nm_by_polarisation": {"at 34° from a": 1.78, "at 36° from c": 1.86, "along b": 2.03}, "birefringence_at_long_wavelengths": 0.105, "birefringence_at_589_nm": 0.248, "abbe_number": null, "onset_of_direct_absorption_at_1_per_μm_eV": 2.45, "onset_above_band_gap_eV": 0.0, "onset_of_direct_absorption_at_10_per_μm_eV": 4.09, "direct_absorption_at_589_nm_per_μm": 0, "efficiency_of_an_ideal_solar_cell_0.5_μm_thick_by_direct_absorption_percent": 12.6}, "structure": {"cell": {"a": 7.891, "b": 6.607, "c": 11.384, "beta": 91.37}, "sites": [["Sb", "2a", 0, 0, 0], ["Sb", "2e", 0.2493, 0.25, 0.5248], ["Sb", "2e", 0.6582, 0.25, 0.8085], ["P", "2e", 0.2354, 0.25, 0.2244], ["P", "2e", 0.3398, 0.25, 0.8868], ["P", "2e", 0.8391, 0.25, 0.5418], ["O", "2e", 0.0195, 0.25, 0.5979], ["O", "2e", 0.0784, 0.25, 0.1388], ["O", "2e", 0.1695, 0.25, 0.3502], ["O", "2e", 0.4118, 0.25, 0.7569], ["O", "2e", 0.5195, 0.25, 0.9521], ["O", "2e", 0.7116, 0.25, 0.6443], ["O", "2e", 0.874, 0.25, 0.8898], ["O", "4f", 0.1955, 0.5634, 0.5317], ["O", "4f", 0.2409, 0.0588, 0.9107], ["O", "4f", 0.3434, 0.0608, 0.1999]], "relaxed_in": "r²SCAN", "starting_structure": "a calculated one from the Materials Project"}, "ground_state": {"method": "r²SCAN", "program": "dft", "energy_above_hull_meV_per_atom": 127, "magnetic_order": "none"}, "notes_on_the_results": {"notes": ["Every transition is moved up by 0.72 eV, which makes the least direct gap 2.45 eV, as in HSE06. That is also its band gap.", "The transition across r²SCAN's least direct gap, at the zone-boundary point k = (0.5, 0, 0), is weak: its Kane energy 2|p|²/m is 0.54 eV, as a mean over polarisations. No transition at that point up to 3.0 eV higher has a mean Kane energy of 1 eV.", "Some polarisation reaches 1 per μm at 2.45 eV, and at 3.69 eV all of them do, a spread of 1.24 eV. The first polarisation lies along b and the last at 40° from a, 90° apart.", "Up to 9 eV, the mean ε₂, smoothed by 0.1 eV, has 5 peaks, of which the lowest in energy and the most prominent are 0.98 at 2.6 eV, 1.3 at 4.8 eV, 3.5 at 6.4 eV and 2.3 at 8.0 eV.", "The mean index rises by 0.1805 from 656 to 486 nm, for an Abbe number of 5.0, which doesn't count, since the crystal absorbs at or near those wavelengths.", "Sunlight (AM1.5G) offers 6.8 mA/cm² above the band gap of 2.45 eV, of which a film 500 nm thick on a mirror, with no reflection at its front, absorbs 6.4. With only the radiative loss of a perfect absorber with that gap, a film's efficiency would be 12.6%."]}, "run_times": {"this_property": ["HSE06 single point with band energies (38 atoms, 18 k-points, bands at 6 k-points): 58 s on 32 vCPUs (Intel Xeon).", "r²SCAN single point with independent-particle optics (38 atoms, 36 k-points, 18-point k-mesh for the optics, 260 bands, k·p interpolation between the k-points): 50 s on 16 vCPUs (Intel Xeon).", "r²SCAN single point with independent-particle optics (38 atoms, 36 k-points, 1 k-point for the optics, 56 empty bands): 26 s on 16 vCPUs (Intel Xeon).", "Together these used 51 vCPU-minutes."]}}